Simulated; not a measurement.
{"material": "A free film of antipolar orthorhombic (Pbca) Hf0.5Zr0.5O2 with (100) faces, 6 layers of cations thick, at its crystal's own lattice, with 3 × (H2O taken up) on each face of the cell", "series": ["A free film of Hf0.5Zr0.5O2 with faces that come from the fluorite cube's {100}, 6 layers of cations thick, at its crystal's own lattice, with 3 × (H2O taken up) on each face of the cell. What changes is the phase and its face.", "A free film of antipolar orthorhombic (Pbca) Hf0.5Zr0.5O2 with (100) faces, 6 layers of cations thick, at its crystal's own lattice, with both faces ended alike. What changes is the ending.", "A free film of a compound in the phase antipolar orthorhombic (Pbca) with (100) faces, 6 layers of cations thick, at its crystal's own lattice, with 3 × (H2O taken up) on each face of the cell. What changes is the compound.", "A free film of antipolar orthorhombic (Pbca) Hf0.5Zr0.5O2 with (100) faces, 6 layers of cations thick, at its crystal's own lattice, with n × (H2O taken up) on each face of the cell. What changes is the number n."], "method": "Plane-wave PAW DFT in VASP 6.6.1, with static nuclei and a 600 eV cutoff, on a neutral periodic film of Zr6Hf6O30H12 with 14 Å of vacuum and a dipole correction. It was cut from the crystal's r²SCAN+rVV10 structure (indexed on a cell of 10.023, 5.238 and 5.063 Å at 90.0°, 90.0° and 90.0°), with a face of 5.063 × 5.238 Å at 90.0°. Hf and Zr fill alternate planes, which cross the film. Energies are on a 2×2 k-mesh that is shifted off Γ. Levels are on a 2×2 one with Γ, which can miss a band's edge, and so are HSE06's energies, as differences from r²SCAN+rVV10's. One-shot HSE06 is HSE06's energy and levels on r²SCAN+rVV10's orbitals, without self-consistency. There is no vibrational energy, substrate or electrode. The learned potential PET-MAD, with an electrostatic term of ours, relaxed 633 arrangements of a face on 1 cut of the crystal, with the inside held, and then 48 whole films. It also relaxed 13 starts made from the forms that like films take at another thickness or strain, in a smaller cell or in a like compound, or from its own with Hf and Zr exchanged. With steps from PET-MAD, r²SCAN+rVV10 relaxed 7 structures, and this is the lowest that keeps the phase. The others ended +0.02, +0.02, +0.03, +0.04, +0.04 and +0.05 eV from it. No larger cell was searched, and no other phase unless this film or a like one fell into it. Every atom was free, with no symmetry. The other functionals' values are single points on that structure and on its crystal's. By our own marks, a film keeps its phase if at most a twentieth of its middle layers' bonds break, as few are new, and as vectors they lie within 0.35 Å of the crystal's on average. A bond that moves by over 1.2 Å counts as broken.", "known_errors": ["r²SCAN+rVV10's adsorption energies of water, with no vibrations, against 10 heats measured on oxides' powders: 39% off on average (our mark is 25%), and 10 are too large in size; the changes between them are 59% off (mark 50%), and 26 of 33 go the right way. This missed our marks.", "r²SCAN+rVV10's adsorption energies of water and ammonia, with no vibrations, against 6 from thermal desorption off single faces of TiO2 and MgO: 24% off on average (our mark is 25%), and 5 are too large in size; the changes between them are 40% off (mark 50%), and 6 of 6 go the right way. This met our marks.", "r²SCAN+rVV10's surface energies with water, against 7 measured on powders: 62% off on average (our mark is 25%), and 0 are too large in size; the changes between them are 92% off (mark 50%), and 13 of 17 go the right way. This missed our marks.", "The crystals' ionisation energies in HSE06, one-shot or self-consistent, against 9 from photoemission on oxides and GaN: 7% off on average (our mark is 10%), and 3 are too large in size; the changes between them are 71% off (mark 50%), and 24 of 27 go the right way. This missed our marks.", "A search with twice the effort, from another seed, found a lower form, by over 0.02 J/m², in 3 of 34 films with an ending or moved ions that keep their phase. The largest gain was 0.09 J/m², or 8% of their mean surface energy.", "The records give the forms so found, but a film with no such start may have missed as much.", "With hydrogen on the faces, the levels depend on which of several nearly tied arrangements is lowest. In 33 of our first 94 watered films with several forms, those within 0.1 eV of each other differed by over 0.5 eV in the vacuum's step, and by up to 1.9 eV, or 30% of an ionisation energy.", "In PBEsol, Quantum ESPRESSO's energies for each area differ from VASP's by 1.1% on average, in 82 of our bare films.", "On average over the 306 of our bare Hf0.5Zr0.5O2 films that had both, one-shot HSE06 differs from self-consistent HSE06 by 0.2% in the energy for each area, +0.05 eV (+0.6%) in the ionisation energy and +0.13 eV (+2.4%) in the gap."], "doubts": ["Some of these results are doubtful; see the notes after them."], "thickness_at_the_crystal's_density_nm": 1.5, "r²SCAN+rVV10_phase": "Of the 40 bonds that its middle has as cut, it has broken 0, and it has made 0 new. As vectors they lie 0.01 Å from the crystal's. The coordination there is 6.9. So it keeps its phase.", "energies": {"about": "The film's energy over that of its crystal and the gases, for the area of its two faces, so it's their mean. The cell takes up 6 H2O, as free molecules at 0 K.", "surface_energy_J_per_m2": {"r²SCAN+rVV10": -0.508, "r²SCAN": -0.487, "PBEsol": -0.55, "LDA": -1.02, "one-shot HSE06": -0.305, "HSE06": -0.315}, "the_compound's_usual_phase": "monoclinic (P2₁/c)", "the_film's_energy_over_that_phase's_crystal_and_the_gases_meV_per_cation": {"r²SCAN+rVV10": -118.6, "r²SCAN": -93.4, "PBEsol": -110.8, "LDA": -254.6, "one-shot HSE06": -29.5, "HSE06": -31.4}, "its_own_crystal's_part_of_that_meV_per_cation": {"r²SCAN+rVV10": 21.6, "r²SCAN": 40.9, "PBEsol": 40.9, "LDA": 26.8, "one-shot HSE06": 54.8, "HSE06": 55.4}, "coverage": "11.31 × (H2O taken up) per nm²", "energy_of_the_change_from_the_bare_film_eV": {"for": "each (H2O taken up)", "r²SCAN+rVV10": -1.513, "r²SCAN": -1.364, "PBEsol": -1.313, "LDA": -1.695, "one-shot HSE06": -1.188, "HSE06": -1.191, "methods_agree_on_the_sign": "yes"}}, "r²SCAN+rVV10_stress": {"about": "The film's stress beyond its crystal's, as the mean of its two faces. It's positive where a face would shrink, and x is along the cell's first axis.", "surface_stress_N_per_m": {"xx": -1.5, "yy": -1.3, "xy": 0.0}}, "levels_eV": {"the_top's_vacuum_over_the_bottom's": {"r²SCAN+rVV10": 0.0, "r²SCAN": 0.0, "PBEsol": 0.0, "LDA": 0.0, "HSE06": 0.0}, "about_the_edges": "Against the vacuum beside each face. The film's own edges are its last filled and first empty levels, wherever in the film they lie. The crystal's edges are those of the bulk, placed by the mean potential at the middle layers' cations, so they leave out surface states and confinement.", "the_film's_own_edges": {"r²SCAN+rVV10": {"top": {"ionisation_energy": 6.49, "electron_affinity": 1.9}, "bottom": {"ionisation_energy": 6.49, "electron_affinity": 1.9}, "gap": 4.59}, "one-shot HSE06": {"top": {"ionisation_energy": 7.29, "electron_affinity": 1.43}, "bottom": {"ionisation_energy": 7.29, "electron_affinity": 1.42}, "gap": 5.86}, "HSE06": {"top": {"ionisation_energy": 7.34, "electron_affinity": 1.56}, "bottom": {"ionisation_energy": 7.34, "electron_affinity": 1.56}, "gap": 5.78}}, "the_crystal's_edges": {"r²SCAN+rVV10": {"top": {"ionisation_energy": 6.51, "electron_affinity": 2.03}, "bottom": {"ionisation_energy": 6.51, "electron_affinity": 2.03}, "gap": 4.48}, "one-shot HSE06": {"top": {"ionisation_energy": 7.27, "electron_affinity": 1.56}, "bottom": {"ionisation_energy": 7.27, "electron_affinity": 1.56}, "gap": 5.71}, "HSE06": {"top": {"ionisation_energy": 7.32, "electron_affinity": 1.7}, "bottom": {"ionisation_energy": 7.32, "electron_affinity": 1.7}, "gap": 5.62}}, "change_in_the_crystal's_ionisation_energy_from_the_bare_film_as_the_faces'_mean": {"r²SCAN+rVV10": -1.33, "one-shot HSE06": -1.33, "HSE06": -1.27, "methods_agree_on_the_sign": "yes"}}, "r²SCAN+rVV10_structure": {"about": "Coordinations are Hoppe's effective ones, with their weighted bond lengths. An anion's charge is Bader's, with its hydrogens'. A face's anions are those down to 1.2 Å under its outer layer of cations.", "space_group_within_0.05_A": "P2_1", "its_cut_leaves_two_like_faces": true, "the_crystal": {"coordination": 6.9, "bond_A": 2.141, "bader_charge_e": 2.67, "anions": ["8 O on 3 cations at 2.11 Å, -1.33 e", "8 O on 4 cations at 2.18 Å, -1.34 e"]}, "layers_of_cations_from_the_top": {"coordination": [6.8, 6.8, 6.9, 6.9, 6.8, 6.8], "bond_A": [2.134, 2.141, 2.141, 2.141, 2.141, 2.134], "bader_charge_e": [2.68, 2.67, 2.67, 2.67, 2.67, 2.68]}, "spacings_between_them_A": [2.302, 2.696, 2.313, 2.696, 2.302], "their_changes_from_the_crystal's_percent": [-0.5, -0.1, 0.0, -0.1, -0.5], "each_face's_anions_and_any_foreign_ones_inside": {"top": ["2 O on 4 cations at 2.17 Å, -1.34 e", "2 OH on 1 cation at 2.02 Å, -0.66 e", "2 OH on 2 cations at 2.15 Å, -0.68 e", "1 OH2 on 0 cations, -0.00 e"], "bottom": ["2 O on 4 cations at 2.17 Å, -1.34 e", "2 OH on 1 cation at 2.02 Å, -0.66 e", "2 OH on 2 cations at 2.15 Å, -0.68 e", "1 OH2 on 0 cations, -0.00 e"]}, "cell_A": [[5.063, 0.0, 0.0], [0.0, 5.238, 0.0], [0.0, 0.0, 34.1]], "fractional_positions": {"H": "0.2711 0.0098 0.7947; 0.5060 0.0337 0.7657; 0.2209 0.4970 0.7552; 0.8871 0.8049 0.7426; 0.1954 0.0999 0.7315; 0.6907 0.4962 0.7281; 0.8089 0.9957 0.2718; 0.3041 0.5993 0.2684; 0.6125 0.3044 0.2573; 0.2790 0.9963 0.2447; 0.9941 0.5323 0.2342; 0.2296 0.5083 0.2053", "O": "0.3576 0.1303 0.7777; 0.7204 0.8882 0.7350; 0.1618 0.6081 0.7343; 0.6328 0.3944 0.7061; 0.1544 0.1247 0.7037; 0.9967 0.7482 0.6536; 0.4957 0.7784 0.6536; 0.4967 0.2573 0.6401; 0.9992 0.2705 0.6400; 0.8703 0.8933 0.5857; 0.3667 0.6431 0.5850; 0.3686 0.1428 0.5620; 0.8705 0.3935 0.5610; 0.0039 0.7743 0.5067; 0.5001 0.7514 0.5067; 0.9993 0.2514 0.4932; 0.4955 0.2743 0.4932; 0.6289 0.8933 0.4389; 0.1309 0.6427 0.4379; 0.1328 0.1429 0.4149; 0.6291 0.3931 0.4142; 0.5004 0.7703 0.3599; 0.0028 0.7570 0.3598; 0.0039 0.2781 0.3463; 0.5028 0.2479 0.3463; 0.3451 0.6243 0.2962; 0.8666 0.8941 0.2938; 0.3378 0.1076 0.2656; 0.7791 0.3879 0.2649; 0.1428 0.6288 0.2222", "Zr": "0.7567 0.0444 0.6810; 0.7433 0.5457 0.6127; 0.7455 0.0467 0.5340; 0.7539 0.5467 0.4659; 0.7562 0.0455 0.3872; 0.7428 0.5440 0.3189", "Hf": "0.2550 0.4846 0.6799; 0.2441 0.9813 0.6132; 0.2449 0.4789 0.5337; 0.2546 0.9788 0.4662; 0.2554 0.4811 0.3867; 0.2445 0.9842 0.3201"}}, "notes_on_the_results": {"doubts": ["The bare film that its change counts from is only metastable, 0.36 J/m² over one that has left the phase, in r²SCAN+rVV10.", "Some of its molecules are on no cation, and can turn at little cost, so its levels and the vacuum's step are those of just one of many nearly tied arrangements."]}, "run_times": ["a crystal's r²SCAN+rVV10 relaxation in VASP, with steps from PET-MAD, 2 runs (12 to 24 atoms): 255 to 776 s each on 16 vCPUs (AMD EPYC).", "a search of the faces with the learned potential PET-MAD, 5 runs (36 to 54 atoms): 137 to 580 s each on 16 vCPUs (AMD EPYC, Intel Xeon).", "a film's r²SCAN+rVV10 relaxation in VASP, with steps from PET-MAD, 11 runs (36 to 54 atoms): 501 to 1,369 s each on 16 vCPUs (AMD EPYC, Intel Xeon).", "relaxations with the learned potential PET-MAD, 9 runs (36 to 54 atoms): 42 to 100 s each on 8 vCPUs (AMD EPYC, Intel Xeon).", "a film's single points in VASP, in r²SCAN+rVV10, r²SCAN, PBEsol and the LDA, with Bader's charges by critic2, 2 runs (36 to 54 atoms): 619 to 1,559 s each on 16 vCPUs (AMD EPYC, Intel Xeon).", "a film's one-shot HSE06 single point in VASP, after one in r²SCAN+rVV10, 2 runs (36 to 54 atoms): 341 to 607 s each on 16 vCPUs (AMD EPYC, Intel Xeon).", "a film's HSE06 single point in VASP, after one in r²SCAN+rVV10, 2 runs (36 to 54 atoms): 1,711 to 3,004 s each on 32 vCPUs (AMD EPYC, Intel Xeon).", "a crystal's single points in VASP, in r²SCAN+rVV10, r²SCAN, PBEsol and the LDA, with Bader's charges by critic2 (24 atoms): 262 s on 8 vCPUs (Intel Xeon).", "a crystal's one-shot HSE06 single point in VASP, after one in r²SCAN+rVV10, 2 runs (24 atoms): 183 to 281 s each on 16 vCPUs (AMD EPYC, Intel Xeon).", "a crystal's HSE06 single point in VASP, after one in r²SCAN+rVV10, 3 runs (12 to 24 atoms): 929 to 4,930 s each on 32 vCPUs (AMD EPYC).", "a crystal's single points in VASP, in r²SCAN+rVV10, r²SCAN, PBEsol and the LDA, with Bader's charges by critic2, 2 runs (12 to 24 atoms): 322 to 505 s each on 16 vCPUs (AMD EPYC).", "a crystal's one-shot HSE06 single point in VASP, after one in r²SCAN+rVV10 (12 atoms): 210 s on 8 vCPUs (AMD EPYC).", "a molecule's r²SCAN+rVV10 relaxation in VASP, and its single points in the other functionals (3 atoms): 457 s on 16 vCPUs (AMD EPYC)."]}